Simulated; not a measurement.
{"formula": "WMoO6", "space_group": "Amm2", "property": "pair of antisites", "of": {"defect": "Mo and W on each other's sites", "charge": 0}, "method": {"name": "r²SCAN supercell, relaxed in a fixed cell", "program": "dft", "known_error": "It wasn't checked against measurement; in our tests larger cells changed it by up to 0.52 eV, and may change it by more where the two atoms aren't neighbours or leave their sites."}, "notes": ["Two nearby atoms of unlike elements, from among Mo and W, were exchanged in a supercell of 64 atoms that repeats every 10.7 Å, and all atoms were relaxed in the fixed cell.", "Only the neutral defect was calculated, though in a crystal with a gap a charged one may cost less.", "The values leave out spin–orbit coupling.", "The remaining notes are on the crystal's structure and ground state.", "The gap in r²SCAN is typically 20 to 30% too narrow, by our tests."], "values": {"energy_to_exchange_two_nearby_atoms_eV": 0.06}, "structure": {"cell": {"a": 7.364, "b": 5.512, "c": 5.559}, "sites": [["W", "2a", 0, 0, 0], ["Mo", "2b", 0.5, 0, 0.1482], ["O", "4c", 0.2509, 0, 0.0693], ["O", "4d", 0, 0.2455, 0.7965], ["O", "4e", 0.5, 0.2443, 0.3425]], "relaxed_in": "r²SCAN", "starting_structure": "a calculated one from the Materials Project"}, "ground_state": {"method": "r²SCAN", "program": "dft", "energy_above_hull_meV_per_atom": 7, "magnetic_order": "none"}, "notes_on_the_results": {"notes": ["The pair is Mo–W (3.77 Å), whose exchange takes 0.06 eV.", "The mean distance to the atoms that were nearest to each site goes from 1.81 to 1.82 Å with W on Mo's site (4 O) and from 1.83 to 1.82 Å with Mo on W's site (4 O, which end at 1.74 to 1.89 Å).", "The crystal's gap in r²SCAN is 1.85 eV, and the swap leaves no level deep in it, and no free electrons or holes.", "The swap is set against the supercell relaxed without it, which lies 0.05 eV under the undistorted crystal. A learned potential (PET-OMat) finds the crystal itself ready to distort, as DFT does, so DFT started from the undistorted crystal. Other minima weren't looked for, and one may be lower."]}, "run_times": {"this_property": ["The learned potential PET-OMat, relaxations of a supercell with an antisite pair (64 atoms, 1 defect position): 88 s on 16 vCPUs (AMD EPYC).", "r²SCAN relaxation in a fixed cell, 2 runs (64 atoms, 8 k-points): 27 s (6 steps) and 31 s (9 steps) on 16 vCPUs (AMD EPYC).", "r²SCAN single point, 4 runs (64 atoms): from 23 s to 33 s (both of those: 16 k-points) on 16 vCPUs (AMD EPYC), summing to 1.8 min.", "r²SCAN single point, 2 runs (8 atoms): 6 s (64 k-points) and 9 s (128 k-points) on 4 vCPUs (AMD EPYC).", "Together these used 69 vCPU-minutes.", "Its runs, timed or not, include those on the perfect crystal."]}}